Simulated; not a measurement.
{"material": "amorphous SiO₂/largely crystalline HfO₂ with an oxide layer of 75% Ti and 25% Sn", "family": "dipole layers between amorphous silica and largely crystalline hafnia", "design": {"dopant": "Sn", "codopant": "Ti", "share": 75}, "added_cations_1e14_per_cm2": {"Sn": 1.81, "Ti": 5.44}, "method": "Learned potentials made this structure. NEP89 quenched the two films, and PET-MAD relaxed them, and then, with every mass set to 25 u, melted the middle of the stack at 5000 K, held it at 3200 K for 4.5 ps, cooled it to 1400 K in 9 ps and then to 100 K, and relaxed it. r²SCAN at 500 eV (PAW, Γ point, dipole correction) then relaxed it for up to 12 steps, towards 0.12 eV/Å. Atoms tagged 0 stayed where the potentials put them, and those tagged 2 moved as one body. The undoped stacks' and crystalline oxides' values were calculated beforehand in the DFT code, with the same PAW files. A threshold shift is the vacuum step of a blank, which is the same stack with a layer of HfO₂, less this stack's.", "check_against_measurements": "This method missed its check: for six elements, differences between mean shifts were 0.32 V off, where 0.25 was allowed and predicting no change gives 0.44. That supports a large change's direction, and not its size. The other quantities are unchecked. No measured shift was compared for Sn. Measured with Ti alone, in other stacks: about +0.25 V for 1 nm of its oxide (Maeng et al., Applied Physics Letters 96, 082905, 2010).", "limits": "There is no silicon channel, gate metal or fixed charge, and the layer was put at the interface by hand. The potentials have no explicit long-range electrostatics. PET-MAD's energies favour large dipoles more than r²SCAN's do, so it probably exaggerates differences between layers. The slab's free faces can set its gap. The melt's height is fixed by an assumed volume for each oxide, which the added thickness mostly repeats.", "note": "This is one small glass. Its step scatters from glass to glass by 0.6 to 1.2 V, depending on the layer, so only the mean of many is a prediction. A state's shares are as the DFT code divides it among the atoms, and another division would give other shares.", "zero_of_the_shifts": "The blank only adds HfO₂ to HfO₂, which should shift nothing, yet its vacuum step lies 0.26 ± 0.05 V from that of the stack with no layer, for an unknown cause. So the zero of these shifts is unsure by about that much, and those from the blank were mostly more negative than the measured ones. This layer's mean shift is negative from the blank and positive from the stack with no layer, so the calculation doesn't show which way it moves a threshold.", "threshold_shift_of_all_cells_V": {"mean": -0.15, "standard_error": 0.065, "cells": 123, "mean_from_the_stack_with_no_layer": 0.126}, "r2SCAN": {"vacuum_step_hafnia_less_silica_eV": -1.431, "slab_gap_eV": 3.554, "highest_filled_state_shares": {"Si": 0.0, "O": 0.95, "Hf": 0.05, "Ti": 0.0, "Sn": 0.0}, "lowest_empty_state_shares": {"Si": 0.0, "O": 0.18, "Hf": 0.02, "Ti": 0.79, "Sn": 0.0}, "threshold_shift_V": -0.971, "largest_force_left_eV_per_angstrom": 0.075, "dopants": {"Sn": {"effective_coordination_number": 5.62, "oxygen_bond_angstrom": 2.045, "share_of_its_oxygens_on_Si": 0.0, "share_of_its_oxygens_on_Hf": 0.91}, "Ti": {"effective_coordination_number": 4.15, "oxygen_bond_angstrom": 1.856, "share_of_its_oxygens_on_Si": 0.3, "share_of_its_oxygens_on_Hf": 0.61}}, "Si_O_Si_bridges": 45, "oxygens_on_one_Si": 7, "O_O_bonds": 0}, "structure_from_the_learned_potentials": {"cell_angstrom": [10.5, 10.5, 29.0], "elements": "Si O O O O O Si Si Si O O Si O O O O Si O Si O O Si Si O O O Si O O Si O O Si Si O Si O Si O O Si Si Si O O O O O Si O O O O O O O O O Si O O O Si O Si O Si O O O Si O Hf Hf Hf O O O O O O O O O O O O Hf Hf Hf O O Hf Hf Hf O Hf Hf O Hf Hf O O O O O Hf O O O Hf Hf O Hf O O O Hf O Hf O O O O O O O O Hf O O O O O O Hf Hf Hf O Hf O O O O O Ti O O Sn O O Ti O Ti O Ti O Ti O O O O O O Sn O Ti O", "tags": "111000101110100101011000000101000111100011001001010100101011011010010101222211222112211111121122212121211122111121112212211112222212212122211122111111111111111111111111", "positions_angstrom": [[9.829, 6.232, 11.171], [9.066, 5.516, 9.901], [2.059, 9.377, 11.25], [1.648, 9.165, 5.64], [3.771, 7.743, 5.262], [7.476, 1.032, 5.903], [2.635, 2.361, 12.233], [8.667, 5.42, 8.316], [6.502, 5.58, 14.696], [3.406, 2.205, 13.618], [5.711, 3.888, 11.106], [5.131, 8.196, 6.049], [8.117, 10.304, 12.002], [7.151, 5.95, 8.196], [3.136, 3.356, 7.205], [5.856, 6.549, 10.97], [9.757, 3.975, 6.294], [8.209, 2.824, 12.179], [4.71, 3.02, 7.177], [3.678, 2.27, 10.963], [2.02, 4.312, 9.394], [0.182, 9.459, 6.256], [2.316, 7.725, 5.958], [6.136, 0.165, 7.925], [9.752, 8.157, 5.918], [8.655, 4.036, 7.482], [6.038, 0.501, 6.365], [10.373, 9.878, 12.745], [9.465, 2.635, 5.488], [2.084, 4.888, 10.933], [4.958, 1.707, 6.239], [1.26, 6.576, 5.539], [10.224, 6.617, 6.104], [3.534, 9.051, 10.739], [2.842, 5.863, 16.262], [5.12, 2.592, 10.325], [7.536, 7.749, 17.775], [5.891, 5.716, 7.207], [1.317, 1.88, 8.507], [0.708, 3.971, 7.011], [5.752, 10.389, 9.48], [5.164, 5.308, 11.739], [0.189, 0.71, 8.665], [9.818, 6.382, 7.675], [7.253, 8.089, 12.449], [0.458, 9.828, 7.832], [9.933, 0.17, 5.54], [6.114, 1.243, 10.483], [9.016, 1.282, 6.256], [1.761, 3.72, 12.006], [6.062, 6.858, 6.033], [0.028, 0.288, 10.205], [9.345, 1.273, 7.877], [4.539, 5.926, 8.099], [3.47, 7.673, 9.886], [2.402, 7.455, 7.568], [9.543, 7.807, 11.458], [9.585, 5.311, 5.365], [0.845, 10.411, 11.568], [3.571, 5.377, 11.404], [4.741, 8.423, 7.62], [4.144, 10.212, 9.749], [8.76, 8.834, 12.525], [5.104, 2.772, 8.722], [6.094, 8.113, 11.375], [5.697, 9.625, 5.542], [1.774, 3.389, 8.076], [0.948, 6.034, 11.026], [5.662, 4.224, 6.607], [5.548, 5.405, 13.346], [3.788, 7.325, 8.375], [6.468, 9.054, 10.062], [4.365, 4.49, 23.298], [7.865, 9.742, 23.316], [6.114, 1.825, 22.202], [7.865, 0.71, 21.924], [7.278, 2.68, 17.864], [6.245, 0.799, 16.284], [6.116, 8.448, 23.686], [4.366, 3.237, 21.714], [7.868, 8.492, 21.731], [8.923, 8.786, 14.19], [7.908, 0.074, 18.498], [6.112, 5.637, 23.731], [6.111, 0.391, 23.738], [9.646, 4.579, 19.872], [6.164, 2.118, 20.103], [2.532, 6.066, 18.286], [4.399, 8.478, 19.677], [6.09, 6.063, 18.22], [6.217, 7.322, 20.027], [4.365, 0.709, 21.916], [9.74, 6.071, 18.362], [0.872, 3.439, 19.567], [4.364, 9.744, 23.313], [0.864, 0.711, 21.917], [0.864, 4.491, 23.304], [7.823, 3.635, 19.6], [4.367, 8.489, 21.73], [7.34, 2.401, 15.858], [7.863, 4.489, 23.302], [0.948, 7.371, 18.216], [2.614, 0.394, 23.734], [9.616, 2.062, 19.814], [9.358, 1.851, 16.455], [4.271, 4.613, 17.96], [2.616, 7.08, 22.211], [9.611, 3.198, 23.677], [9.762, 9.745, 19.745], [2.537, 2.095, 20.06], [4.277, 3.389, 19.664], [9.725, 0.124, 14.829], [9.618, 8.45, 23.687], [7.874, 8.79, 19.551], [9.424, 7.297, 19.974], [0.966, 1.043, 15.119], [7.865, 5.965, 21.918], [9.614, 1.828, 22.206], [3.514, 0.483, 16.133], [9.616, 7.081, 22.212], [2.616, 5.638, 23.731], [2.619, 7.359, 20.113], [5.27, 3.037, 15.512], [9.594, 6.679, 16.384], [1.041, 2.162, 17.858], [2.616, 3.198, 23.669], [0.86, 3.238, 21.72], [9.616, 0.393, 23.738], [2.615, 1.827, 22.2], [7.864, 3.238, 21.716], [7.916, 5.153, 18.124], [9.614, 5.638, 23.732], [0.866, 5.962, 21.918], [4.346, 7.233, 18.128], [0.865, 8.488, 21.73], [9.784, 0.707, 18.198], [0.864, 9.745, 23.312], [6.115, 7.08, 22.21], [6.113, 3.196, 23.671], [1.046, 8.811, 19.558], [6.013, 4.66, 19.738], [2.957, 9.838, 19.342], [4.366, 5.963, 21.913], [2.615, 8.45, 23.684], [4.346, 1.878, 18.264], [4.505, 1.462, 14.935], [0.82, 4.819, 17.995], [0.997, 10.151, 17.958], [6.155, 0.974, 18.344], [5.837, 9.806, 19.42], [5.779, 1.036, 13.548], [8.989, 3.92, 13.386], [7.286, 6.946, 14.898], [3.893, 4.463, 16.154], [9.322, 9.64, 16.493], [7.264, 1.249, 12.547], [4.652, 8.746, 11.89], [0.777, 2.646, 15.849], [5.653, 5.502, 16.086], [10.366, 3.535, 14.501], [2.599, 4.635, 19.806], [2.525, 3.218, 15.969], [1.517, 1.233, 12.132], [9.339, 5.422, 12.497], [2.657, 0.817, 17.936], [8.258, 1.387, 14.253], [8.475, 7.908, 15.965], [7.566, 4.264, 14.657]]}, "structure_after_r2SCAN": {"cell_angstrom": [10.5, 10.5, 29.0], "elements": "Si O O O O O Si Si Si O O Si O O O O Si O Si O O Si Si O O O Si O O Si O O Si Si O Si O Si O O Si Si Si O O O O O Si O O O O O O O O O Si O O O Si O Si O Si O O O Si O Hf Hf Hf O O O O O O O O O O O O Hf Hf Hf O O Hf Hf Hf O Hf Hf O Hf Hf O O O O O Hf O O O Hf Hf O Hf O O O Hf O Hf O O O O O O O O Hf O O O O O O Hf Hf Hf O Hf O O O O O Ti O O Sn O O Ti O Ti O Ti O Ti O O O O O O Sn O Ti O", "tags": "111000101110100101011000000101000111100011001001010100101011011010010101222211222112211111121122212121211122111121112212211112222212212122211122111111111111111111111111", "positions_angstrom": [[9.852, 6.166, 11.124], [9.092, 5.424, 9.882], [2.067, 9.344, 11.259], [1.648, 9.165, 5.64], [3.771, 7.743, 5.262], [7.476, 1.032, 5.903], [2.622, 2.295, 12.155], [8.667, 5.42, 8.316], [6.492, 5.39, 14.523], [3.431, 2.079, 13.502], [5.722, 3.781, 11.079], [5.131, 8.196, 6.049], [8.126, 10.167, 11.772], [7.151, 5.95, 8.196], [3.136, 3.356, 7.205], [5.834, 6.448, 10.858], [9.757, 3.975, 6.294], [8.273, 2.7, 11.996], [4.71, 3.02, 7.177], [3.642, 2.205, 10.873], [2.001, 4.299, 9.383], [0.182, 9.459, 6.256], [2.316, 7.725, 5.958], [6.136, 0.165, 7.925], [9.752, 8.157, 5.918], [8.655, 4.036, 7.482], [6.038, 0.501, 6.365], [10.351, 9.796, 12.66], [9.465, 2.635, 5.488], [2.081, 4.844, 10.916], [4.958, 1.707, 6.239], [1.26, 6.576, 5.539], [10.224, 6.617, 6.104], [3.527, 9.0, 10.734], [2.822, 5.594, 15.935], [5.107, 2.511, 10.295], [7.512, 7.469, 17.506], [5.891, 5.716, 7.207], [1.317, 1.88, 8.507], [0.708, 3.971, 7.011], [5.722, 10.314, 9.44], [5.154, 5.212, 11.635], [0.189, 0.71, 8.665], [9.818, 6.382, 7.675], [7.256, 7.958, 12.299], [0.458, 9.828, 7.832], [9.933, 0.17, 5.54], [6.098, 1.159, 10.428], [9.016, 1.282, 6.256], [1.775, 3.678, 11.994], [6.062, 6.858, 6.033], [0.01, 0.244, 10.18], [9.345, 1.273, 7.877], [4.539, 5.926, 8.099], [3.442, 7.627, 9.885], [2.402, 7.455, 7.568], [9.558, 7.743, 11.311], [9.585, 5.311, 5.365], [0.836, 10.364, 11.524], [3.574, 5.312, 11.327], [4.741, 8.423, 7.62], [4.119, 10.155, 9.728], [8.737, 8.721, 12.361], [5.104, 2.772, 8.722], [6.069, 8.006, 11.269], [5.697, 9.625, 5.542], [1.774, 3.389, 8.076], [0.966, 5.997, 11.023], [5.662, 4.224, 6.607], [5.486, 5.27, 13.234], [3.788, 7.325, 8.375], [6.421, 8.949, 9.957], [4.302, 4.178, 22.981], [7.802, 9.43, 22.999], [6.051, 1.513, 21.884], [7.802, 0.398, 21.607], [7.25, 2.38, 17.589], [6.215, 0.542, 15.982], [6.053, 8.136, 23.368], [4.303, 2.925, 21.396], [7.805, 8.18, 21.414], [8.891, 8.622, 14.011], [7.85, -0.192, 18.268], [6.049, 5.325, 23.414], [6.048, 0.079, 23.42], [9.599, 4.295, 19.56], [6.099, 1.812, 19.793], [2.476, 5.762, 17.958], [4.335, 8.17, 19.365], [6.04, 5.774, 17.953], [6.155, 7.028, 19.729], [4.302, 0.397, 21.599], [9.685, 5.78, 18.044], [0.816, 3.162, 19.275], [4.301, 9.432, 22.996], [0.801, 0.399, 21.6], [0.801, 4.179, 22.986], [7.776, 3.348, 19.309], [4.304, 8.177, 21.413], [7.313, 2.164, 15.593], [7.8, 4.178, 22.985], [0.898, 7.072, 17.892], [2.552, 0.082, 23.417], [9.557, 1.775, 19.557], [9.334, 1.589, 16.218], [4.215, 4.325, 17.668], [2.553, 6.768, 21.893], [9.548, 2.886, 23.36], [9.711, 9.437, 19.456], [2.486, 1.779, 19.738], [4.229, 3.099, 19.352], [9.719, -0.068, 14.667], [9.555, 8.138, 23.37], [7.816, 8.505, 19.263], [9.376, 6.994, 19.663], [0.975, 0.837, 14.926], [7.802, 5.653, 21.601], [9.551, 1.516, 21.888], [3.493, 0.193, 15.884], [9.553, 6.769, 21.894], [2.553, 5.326, 23.414], [2.558, 7.044, 19.794], [5.275, 2.786, 15.298], [9.548, 6.419, 16.074], [0.98, 1.864, 17.617], [2.553, 2.886, 23.352], [0.797, 2.926, 21.402], [9.553, 0.081, 23.421], [2.552, 1.515, 21.883], [7.801, 2.926, 21.399], [7.862, 4.859, 17.824], [9.551, 5.326, 23.414], [0.803, 5.651, 21.6], [4.289, 6.921, 17.829], [0.802, 8.176, 21.412], [9.736, 0.415, 17.958], [0.802, 9.433, 22.995], [6.052, 6.768, 21.893], [6.05, 2.884, 23.353], [0.989, 8.49, 19.248], [5.959, 4.359, 19.452], [2.905, 9.53, 19.048], [4.303, 5.651, 21.596], [2.552, 8.138, 23.366], [4.302, 1.59, 17.965], [4.531, 1.188, 14.742], [0.754, 4.513, 17.655], [0.957, 9.87, 17.693], [6.099, 0.677, 18.042], [5.768, 9.489, 19.064], [5.794, 0.882, 13.304], [9.001, 3.803, 13.217], [7.23, 6.778, 14.679], [3.865, 4.19, 15.855], [9.289, 9.402, 16.308], [7.294, 1.122, 12.337], [4.667, 8.663, 11.85], [0.754, 2.422, 15.663], [5.644, 5.262, 15.892], [10.334, 3.335, 14.332], [2.534, 4.332, 19.492], [2.511, 2.95, 15.825], [1.462, 1.214, 12.061], [9.349, 5.375, 12.452], [2.608, 0.532, 17.674], [8.255, 1.169, 14.031], [8.449, 7.692, 15.735], [7.542, 4.073, 14.461]]}, "run_times": ["melt and quench of 2 cells with the learned potential PET-MAD, 64 runs (168 atoms): 2,200 to 5,316 s each on 4 vCPUs (AMD EPYC, Intel Xeon).", "r²SCAN relaxation, 128 runs (168 atoms): 105 to 1,274 s each on 16 vCPUs (AMD EPYC, Intel Xeon).", "HSE06 single point, 4 runs (168 atoms): 670 to 1,073 s each on 16 vCPUs (AMD EPYC, Intel Xeon)."]}